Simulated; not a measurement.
{"material": "amorphous Al₄₆Hf₃₁Si₁₈Ti₅ oxide", "family": "amorphous high-κ oxides", "design": {"base": "Al", "second": "Ti", "second_percent": 5, "third": "Hf", "third_percent": 31, "fourth": "Si", "fourth_percent": 18, "nitrogen": 0}, "nominal_atomic_percent": {"Al": 16.61, "Hf": 11.19, "O": 63.9, "Si": 6.5, "Ti": 1.81}, "method": "The learned potential PET-MAD-S 1.6 cooled 6 melts of about 98 atoms (starting temperature 3700 to 4300 K) at 82 to 95 K/ps, with its pressure corrected to DFT's, to 45% of their starting temperature, and then to 300 K in a few ps. r²SCAN+rVV10 then relaxed each glass's atoms and volume at 0 K. Springs kept the hot anions from pairing. So fast a quench leaves more disorder than a real glass has, and the composition may really crystallise or unmix. VASP then calculated the cells in r²SCAN+rVV10 at one k-point, without spin. A cell counts as relaxed if no force is over 0.15 eV/Å. A learned potential proposes how the ions follow a strain or a field, and directions in which it slides are pinned. That can leave one cell's modulus a fifth too high. The moduli are Voigt's averages, an upper bound. Neighbours are counted within 1.32 times the cation's usual distance to its three nearest anions, and their means are over the cations. The mean bond length averages each kind of bond's median. The formation energy is from the elements' crystals and molecules, whose runs had their own cutoff and k-meshes, with no correction. The electrons' responses are plain r²SCAN's. The spectrum is of independent electrons on a finer mesh, with the empty bands raised by HSE06's shift. Tauc's line is fitted where α is 30,000 to 200,000 per cm, and no gap is given where it ends well below the cells' lowest transitions. The index is at 633 nm, from ε∞ in a finite field, with that spectrum's dispersion.", "check_against_measurements": {"summary": "Against measurements on dense films and bulk glasses of oxides and oxynitrides, this method's mean error, and its root-mean-square error in a change, were: density 1% low and 5% (45 cases); Young's modulus 18% low and 21% (29 cases); index 1% high and 3% (34 cases); dielectric constant κ 3% low and 37% (76 cases); Tauc gap 13% low and 23% (31 cases, and 1 with no value). Over amorphous materials of all sorts, they were 1% high and 2% for 50 bond lengths, and 1% high and 13% for 53 coordination numbers. No formation energy or thermal conductivity was compared.", "properties": {"density": {"bar": "met", "least_change_taken_as_resolved": "12%"}, "Young's modulus": {"bar": "missed, with an error in a change of 21% (23% among films), against a bar of 11% and 64% for predicting no change", "least_change_taken_as_resolved": "26%"}, "refractive index": {"bar": "missed, with an error in a change of 4.1% among films, against a bar of 3.5% and 19% for predicting no change", "least_change_taken_as_resolved": "7%"}, "dielectric constant κ": {"bar": "missed, with an error in a change of 37% (45% among films), against a bar of 15% and 90% for predicting no change", "least_change_taken_as_resolved": "57%"}, "Tauc gap": {"bar": "missed, with an error in a change of 23%, against a bar of 9% and 39% for predicting no change", "least_change_taken_as_resolved": "26%"}, "mean bond length": {"bar": "missed, with an error in a change of 2.7% among films, against a bar of 2% and 22% for predicting no change", "least_change_taken_as_resolved": "4%"}, "mean coordination number": {"bar": "missed, with an error in a change of 13% (15% among films), against a bar of 10% and 69% for predicting no change", "least_change_taken_as_resolved": "17%"}}}, "density_g_per_cm3": {"mean": 5.112, "standard_error": 0.064, "cells": 6}, "youngs_modulus_gpa": {"mean": 125.316, "standard_error": 6.671, "cells": 6}, "refractive_index": {"mean": 1.793, "standard_error": 0.014, "cells": 4}, "static_dielectric_constant": {"mean": 10.029, "standard_error": 0.687, "cells": 4}, "tauc_gap_ev": {"mean": 4.828, "standard_error": 0.251, "cells": 4}, "mean_coordination": {"mean": 4.991, "standard_error": 0.04, "cells": 6}, "mean_bond_length_angstrom": {"mean": 1.904, "standard_error": 0.005, "cells": 6}, "formation_energy_ev_per_atom": {"mean": -3.324, "standard_error": 0.006, "cells": 6}, "reuss_lower_bound_on_youngs_modulus_gpa": 114.657, "neighbours": {"Al": {"O": {"number": 4.49, "median_distance_angstrom": 1.801}}, "Hf": {"O": {"number": 6.273, "median_distance_angstrom": 2.118}}, "O": {"Al": {"number": 1.167, "median_distance_angstrom": 1.801}, "Hf": {"number": 1.098, "median_distance_angstrom": 2.118}, "Si": {"number": 0.406, "median_distance_angstrom": 1.63}, "Ti": {"number": 0.149, "median_distance_angstrom": 1.884}}, "Si": {"O": {"number": 4.026, "median_distance_angstrom": 1.63}}, "Ti": {"O": {"number": 5.091, "median_distance_angstrom": 1.884}}}, "spectrum": {"note": "Near and below the gap it includes the defect states that so fast a quench leaves.", "photon_energy_ev": [3.8, 4.3, 4.8, 5.3, 5.8, 6.3, 6.8, 7.3, 7.8], "epsilon_2": [0.0, 0.0, 0.025, 0.104, 0.239, 0.486, 0.761, 1.251, 1.916]}, "notes_on_the_results": {"remarks": ["HSE06's highest filled and lowest empty levels at Γ, which may be a defect's, lie 5.16, 4.55, 4.67, 5.01 eV apart in the cells. It puts the six levels on each side of the gap 1.29 eV further apart, on average, than r²SCAN does.", "Tauc's line is fitted to the cells' mean r²SCAN spectrum of independent electrons, raised by that much, where α is 30,000 to 200,000 cm⁻¹. α first reaches 10,000 cm⁻¹ at 5.25 eV and 100,000 cm⁻¹ at 6.60 eV.", "The cells' own indices are 1.811, 1.767, 1.823, 1.769, and those cells' mean density is 5.079 g/cm³."]}, "run_times": ["melt and quench on the learned potential PET-MAD-S 1.6 (with VASP's single points, to correct its pressure), 6 runs (97 to 102 atoms): 3,020 to 7,319 s each on 4 vCPUs (AMD EPYC, Intel Xeon).", "r²SCAN+rVV10 relaxation in VASP, 6 runs (97 to 102 atoms): 266 to 1,502 s each on 16 vCPUs (AMD EPYC, Intel Xeon).", "r²SCAN response to a field in VASP, 4 runs (97 to 102 atoms): 1,308 to 2,077 s each on 16 vCPUs (AMD EPYC).", "r²SCAN+rVV10 force constants in VASP, 4 runs (97 to 102 atoms): 507 to 1,173 s each on 16 vCPUs (AMD EPYC, Intel Xeon).", "r²SCAN+rVV10 elastic constants in VASP, 6 runs (97 to 102 atoms): 657 to 1,997 s each on 16 vCPUs (AMD EPYC, Intel Xeon).", "HSE06 levels in VASP, 4 runs (97 to 102 atoms): 182 to 725 s each on 16 vCPUs (AMD EPYC).", "r²SCAN optical spectrum in VASP, 4 runs (97 to 102 atoms): 647 to 880 s each on 16 vCPUs (AMD EPYC)."]}